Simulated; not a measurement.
{"formula": "RbGa3Cl8", "space_group": "C2/m", "property": "effective masses", "method": {"name": "r²SCAN+rVV10 without spin–orbit coupling or phonons, as the bare bands' conductivity masses, averaged over each edge's carriers at 300 K", "program": "The DFT code and BoltzTraP2 26.3.1", "known_error": "We have no test on bands as narrow as its holes', whose masses depend strongly on the functional, and whose real carriers often hop as small polarons, while in our tests the electrons' masses of 12 semiconductors were 8% off HSE06's."}, "notes": ["A carrier's mass is the harmonic mean over directions.", "The distance to the next band is the least at one k-point, among the states within 0.1 eV of the edge.", "Coordinates of k are in the reciprocal axes of the conventional cell.", "The remaining notes are on the crystal's structure and ground state.", "The gap of a halide in r²SCAN+rVV10 is typically 25 to 35% too narrow, by our tests."], "caution": "The crystal's structure or ground state is in some doubt; see the notes after the results.", "structure": {"cell": {"a": 9.902, "b": 7.125, "c": 10.169, "beta": 93.58}, "sites": [["Rb", "2a", 0, 0, 0], ["Ga", "2c", 0, 0, 0.5], ["Ga", "4i", 0.4324, 0, 0.7371], ["Cl", "4i", 0.3082, 0, 0.5532], ["Cl", "4i", 0.3288, 0, 0.9205], ["Cl", "8j", 0.0624, 0.2509, 0.7392]], "relaxed_in": "r²SCAN+rVV10", "starting_structure": "a calculated one from the Alexandria database"}, "values": {"electron_mass_mₑ": 1.7, "electron_masses_by_direction_mₑ": {"along b": 1.2, "at 17° from the normal to the bc plane": 1.4, "at 17° from c": 4.1}, "electron_density_of_states_mass_mₑ": 2.6, "effective_density_of_conduction_states_at_300_K_per_cm3": 1.1e+20, "conduction_bottom_at": "near k = (0.33, 0, −0.11)", "distance_to_the_next_conduction_band_eV": 0.19, "hole_mass_mₑ": 6.6, "hole_masses_by_direction_mₑ": {"along b": 2.9, "at 5° from the normal to the bc plane": 11, "at 5° from c": 49}, "hole_density_of_states_mass_mₑ": 13, "effective_density_of_valence_states_at_300_K_per_cm3": 1.2e+21, "valence_top_at": "zone-boundary point k = (0.5, 0.5, 0)", "distance_to_the_next_valence_band_eV": 0.65}, "ground_state": {"method": "r²SCAN+rVV10", "program": "dft", "energy_above_hull_meV_per_atom": 44, "magnetic_order": "none"}, "notes_on_the_results": {"notes": ["The remaining notes are on the crystal's structure and ground state.", "The crystal's relaxation moved far from the starting structure."]}, "run_times": {"this_property": ["r²SCAN+rVV10 single point with band energies, 5 runs (12 atoms, 30 k-points): from 7 s (bands at 43 k-points) to 37 s (bands at 320 k-points) on 16 vCPUs, summing to 1.8 min.", "r²SCAN+rVV10 single point with band energies (12 atoms, 30 k-points, bands at 2 k-points): 17 s on 4 vCPUs (Intel Xeon).", "BoltzTraP2, band interpolation and Boltzmann transport (12 atoms, 3 bands, 560 irreducible k-points): 4 s on 4 vCPUs (Intel Xeon).", "Together these used 30 vCPU-minutes."]}}